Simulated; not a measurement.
{"formula": "Ti4CAs2", "space_group": "Pbam", "property": "relaxed structure and formation energy", "method": {"name": "r²SCAN", "program": "dft", "known_error": "On compounds other than oxides and halides in our tests, it missed measured formation enthalpies by 0.06 eV per atom and volumes by 1.6% on average. Its competing phases and elements may have used any of our builds. Put on one zero, their energies agreed within 0.13 meV per atom in nine of ten, but about one magnetic run in fifty ended in another state."}, "notes": ["A learned potential took the relaxation's first steps, and DFT finished it. No distortion of lower symmetry was looked for, except any that an order of spins or orbitals brings, so the crystal may be unstable against one.", "The hull is built from a list of measured and predicted phases of these elements, in the same method. Most of those were relaxed by a learned potential and then loosely by DFT, which in a few left the potential's cell as it was.", "In our tests the cohesive energies of 22 transition metals missed by 0.4 eV per atom on average, and a compound carries its elements' errors in proportion.", "The states at the Fermi level are averaged over about 0.1 eV.", "A label such as Ti1 counts that element's sites, in the structure's order.", "Our list of phases has no other structure of this formula, so none was compared."], "caution": "Some of these results are doubtful; see the notes after them.", "structure": {"cell": {"a": 6.406, "b": 9.81, "c": 3.41}, "sites": [["Ti", "4g", 0.124, 0.191, 0], ["Ti", "4h", 0.1968, 0.9401, 0.5], ["C", "2a", 0, 0, 0], ["As", "4h", 0.0762, 0.6667, 0.5]], "relaxed_in": "r²SCAN", "before_relaxation": {"source": "a calculated one from the Alexandria database", "space_group": "Pbam", "cell": {"a": 6.477, "b": 9.819, "c": 3.398}, "sites": [["Ti", "4g", 0.1268, 0.1909, 0], ["Ti", "4h", 0.1941, 0.9395, 0.5], ["C", "2a", 0, 0, 0], ["As", "4h", 0.0737, 0.6648, 0.5]]}}, "values": {"formation_energy_eV_per_atom": -0.987, "energy_above_hull_meV_per_atom": 52, "cohesive_energy_eV_per_atom": 5.57, "band_gap_eV": 0.0, "states_at_fermi_level_per_eV_per_atom": 0.6, "unenhanced_sommerfeld_coefficient_mJ_per_K2_per_mol_of_atoms": 1.41, "density_g_per_cm3": 5.48, "volume_Å3_per_atom": 15.31, "magnetic_order": "ferromagnetic", "kind_of_order_is_decided_in_this_method": false, "net_moment_μB_per_formula_unit": 0.86, "dimensions_of_bonding": 3, "is_polar": false, "nearest_neighbours_Å": {"Ti–C": 2.03, "Ti–As": 2.55}, "neighbours": {"Ti1": "1 C at 2.03 Å, 4 As (2 at 2.55 and 2 at 2.58 Å) and 10 Ti at 2.96 to 3.41 Å", "Ti2": "2 C at 2.20 Å (102° apart), 3 As (1 at 2.65, 1 at 2.66 and 1 at 2.79 Å) and 9 Ti at 2.78 to 3.41 Å", "C": "6 Ti (2 at 2.03 and 4 at 2.20 Å)", "As": "7 Ti at 2.55 to 2.79 Å"}, "lowest_mixture_of_other_formulas": [{"formula": "Ti3CAs", "space_group": "Cmcm", "share_of_atoms": 0.714, "formation_energy_eV_per_atom": -1.031, "structure_is_from": "Alexandria"}, {"formula": "TiAs", "space_group": "P6_3/mmc", "share_of_atoms": 0.286, "formation_energy_eV_per_atom": -1.06, "structure_is_from": "the Materials Project"}], "energy_above_that_mixture_meV_per_atom": 52}, "notes_on_the_results": {"notes": ["Through its 1 C and 4 As, Ti1 shares edges with 10 Ti, and corners with 9 Ti (Ti–C/As–Ti 136 to 180°). Through its 2 C and 3 As, Ti2 shares edges with 8 Ti, and corners with 12 Ti (Ti–C/As–Ti 102 to 180°).", "The formation energy is relative to ω-Ti (lower in r²SCAN than its usual form), graphite and black As (not its usual form).", "The magnetic order is undecided, since the lowest states are too close to rank with confidence. DFT often gives a metal weak moments that the real one lacks, so this one's may not be real."]}, "run_times": {"relaxation_and_ground_state": ["The learned potential PET-MAD, first guess at the structure, which DFT may not use (14 atoms): 12 s on 4 vCPUs (AMD EPYC).", "r²SCAN single point, 7 runs (14 atoms): from 13 s (150 k-points, light settings) to 48 s (150 k-points, spin-polarised, light settings) on 4 vCPUs, summing to 3.4 min.", "r²SCAN single point, 13 runs: from 10 s (14 atoms, 432 k-points) to 82 s (28 atoms, 80 k-points, spin-polarised, light settings) on 16 vCPUs (AMD EPYC), summing to 6.9 min.", "r²SCAN relaxation, 2 runs (14 atoms): 11 s (180 k-points, 5 steps) and 28 s (192 k-points, spin-polarised, 7 steps) on 16 vCPUs (AMD EPYC).", "r²SCAN single point with band energies (14 atoms, 432 k-points, bands at 210 k-points, spin-polarised): 32 s on 16 vCPUs (AMD EPYC).", "Together these used 2.4 vCPU-hours."]}}